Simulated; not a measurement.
{"formula": "Ca2Sn2Bi", "space_group": "P4/mbm", "property": "relaxed structure and formation energy", "method": {"name": "r²SCAN+rVV10", "program": "dft"}, "notes": ["A learned potential took the relaxation's first steps, and DFT finished it. No distortion of lower symmetry was looked for, except any that an order of spins or orbitals brings, so the crystal may be unstable against one.", "The values with spin–orbit coupling rest on a further run, with no atom moved. All the others leave it out.", "The hull is built from a list of measured and predicted phases of these elements, in the same method. Most of those were relaxed by a learned potential and then loosely by DFT, which in a few left the potential's cell as it was.", "Without spin–orbit coupling, which lowers free atoms of Tl, Pb, Bi and Po, the cohesive energy is too high.", "The states at the Fermi level are averaged over about 0.1 eV.", "The formation energy is relative to fcc Ca, grey Sn and rhombohedral Bi.", "Our list of phases has no other structure of this formula, so none was compared."], "structure": {"cell": {"a": 8.086, "c": 4.566}, "sites": [["Ca", "4g", 0.1749, 0.6749, 0], ["Sn", "4h", 0.376, 0.876, 0.5], ["Bi", "2b", 0, 0, 0.5]], "relaxed_in": "r²SCAN+rVV10", "before_relaxation": {"source": "a calculated one from the Alexandria database", "space_group": "P4/mbm", "cell": {"a": 8.171, "c": 4.592}, "sites": [["Ca", "4g", 0.1742, 0.6742, 0], ["Sn", "4h", 0.3754, 0.8754, 0.5], ["Bi", "2b", 0, 0, 0.5]]}}, "values": {"formation_energy_eV_per_atom": -0.653, "energy_above_hull_meV_per_atom": 64, "cohesive_energy_eV_per_atom": 3.43, "band_gap_eV": 0.0, "states_at_fermi_level_per_eV_per_atom": 0.23, "unenhanced_sommerfeld_coefficient_mJ_per_K2_per_mol_of_atoms": 0.55, "density_g_per_cm3": 5.86, "volume_Å3_per_atom": 29.86, "magnetic_order": "none", "formation_energy_with_spin_orbit_eV_per_atom": -0.646, "band_gap_with_spin_orbit_eV": 0.0, "states_at_fermi_level_with_spin_orbit_per_eV_per_atom": 0.24, "dimensions_of_bonding": 3, "is_polar": false, "nearest_neighbours_Å": {"Sn–Sn": 2.84, "Sn–Bi": 3.2, "Ca–Sn": 3.24}, "neighbours": {"Ca": "6 Sn (2 at 3.24 and 4 at 3.35 Å) and 4 Bi at 3.76 Å", "Sn": "1 Sn at 2.84 Å, 2 Bi at 3.20 Å and 6 Ca (2 at 3.24 and 4 at 3.35 Å)", "Bi": "4 Sn at 3.20 Å and 8 Ca at 3.76 Å"}, "shortest_distances_of_other_pairs_Å": {"Ca–Ca": 4.0}, "lowest_mixture_of_other_formulas": [{"formula": "CaSn2", "space_group": "R-3m", "share_of_atoms": 0.54, "formation_energy_eV_per_atom": -0.566, "structure_is_by_analogy": true}, {"formula": "Ca11Bi10", "space_group": "I4/mmm", "share_of_atoms": 0.42, "formation_energy_eV_per_atom": -0.98, "structure_is_from": "the Materials Project"}, {"formula": "Sn", "share_of_atoms": 0.04}], "energy_above_that_mixture_meV_per_atom": 64}, "notes_on_the_results": {"notes": ["No moments survive from a start with parallel spins.", "Its electrons could fill whole bands, but these overlap the next by at least 1.77 eV."], "on_the_method": {"known_error": "On compounds with a large volume per atom in our tests, it missed measured formation enthalpies by 0.06 eV per atom and volumes by 1.7% on average. Its competing phases and elements may have used any of our builds. Put on one zero, their energies agreed within 0.13 meV per atom in nine of ten, but about one magnetic run in fifty ended in another state."}}, "run_times": {"relaxation_and_ground_state": ["The learned potential PET-MAD, first guess at the structure, which DFT may not use (10 atoms): 12 s on 4 vCPUs (AMD EPYC).", "r²SCAN+rVV10 single point, 4 runs (10 atoms): from 11 s (108 k-points, light settings) to 18 s (108 k-points, spin-polarised, light settings) on 4 vCPUs (AMD EPYC), summing to 59 s.", "r²SCAN+rVV10 relaxation, 2 runs (10 atoms): 11 s (128 k-points, 6 steps) and 14 s (300 k-points, 4 steps) on 16 vCPUs (AMD EPYC).", "r²SCAN+rVV10 single point with band energies (10 atoms, 160 k-points, bands at 84 k-points): 11 s on 16 vCPUs (AMD EPYC).", "r²SCAN+rVV10 single point with density of states (10 atoms, 64 k-points, 512-point k-mesh for the density of states): 11 s on 16 vCPUs (AMD EPYC).", "r²SCAN+rVV10+SOC single point with density of states (10 atoms, 64 k-points, 512-point k-mesh for the density of states): 27 s on 16 vCPUs (AMD EPYC).", "Together these used 24 vCPU-minutes."]}}